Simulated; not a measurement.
{"material": "amorphous SiO₂/largely crystalline HfO₂ with an oxide layer of 75% Sr and 25% Ti", "family": "dipole layers between amorphous silica and largely crystalline hafnia", "design": {"dopant": "Ti", "codopant": "Sr", "share": 75}, "added_cations_1e14_per_cm2": {"Sr": 5.44, "Ti": 1.81}, "method": "Learned potentials made this structure. NEP89 quenched the two films, and PET-MAD relaxed them, and then, with every mass set to 25 u, melted the middle of the stack at 5000 K, held it at 3200 K for 4.5 ps, cooled it to 1400 K in 9 ps and then to 100 K, and relaxed it. r²SCAN at 500 eV (PAW, Γ point, dipole correction) then relaxed it for up to 12 steps, towards 0.12 eV/Å. Atoms tagged 0 stayed where the potentials put them, and those tagged 2 moved as one body. The undoped stacks' and crystalline oxides' values were calculated beforehand in the DFT code, with the same PAW files. A threshold shift is the vacuum step of a blank, which is the same stack with a layer of HfO₂, less this stack's.", "check_against_measurements": "This method missed its check: for six elements, differences between mean shifts were 0.32 V off, where 0.25 was allowed and predicting no change gives 0.44. That supports a large change's direction, and not its size. The other quantities are unchecked. Measured with Sr alone, in other stacks: the most negative of five caps of unknown dose (Kirsch et al., Applied Physics Letters, 2008), whose shifts were 0.25 to 0.6 V in size (Sivasubramani et al., VLSI Symposium 2007). Measured with Ti alone, in other stacks: about +0.25 V for 1 nm of its oxide (Maeng et al., Applied Physics Letters 96, 082905, 2010).", "limits": "There is no silicon channel, gate metal or fixed charge, and the layer was put at the interface by hand. The potentials have no explicit long-range electrostatics. PET-MAD's energies favour large dipoles more than r²SCAN's do, so it probably exaggerates differences between layers. The slab's free faces can set its gap. The melt's height is fixed by an assumed volume for each oxide, which the added thickness mostly repeats.", "note": "This is one small glass. Its step scatters from glass to glass by 0.6 to 1.2 V, depending on the layer, so only the mean of many is a prediction. A state's shares are as the DFT code divides it among the atoms, and another division would give other shares.", "zero_of_the_shifts": "The blank only adds HfO₂ to HfO₂, which should shift nothing, yet its vacuum step lies 0.26 ± 0.05 V from that of the stack with no layer, for an unknown cause. So the zero of these shifts is unsure by about that much, and those from the blank were mostly more negative than the measured ones.", "threshold_shift_of_all_cells_V": {"mean": -0.927, "standard_error": 0.08, "cells": 128, "mean_from_the_stack_with_no_layer": -0.662}, "r2SCAN": {"vacuum_step_hafnia_less_silica_eV": -1.649, "slab_gap_eV": 3.636, "highest_filled_state_shares": {"Si": 0.01, "O": 0.95, "Hf": 0.02, "Sr": 0.01, "Ti": 0.01}, "lowest_empty_state_shares": {"Si": 0.01, "O": 0.22, "Hf": 0.01, "Sr": 0.01, "Ti": 0.76}, "threshold_shift_V": 0.688, "largest_force_left_eV_per_angstrom": 0.098, "dopants": {"Sr": {"effective_coordination_number": 5.51, "oxygen_bond_angstrom": 2.553, "share_of_its_oxygens_on_Si": 0.5, "share_of_its_oxygens_on_Hf": 0.57}, "Ti": {"effective_coordination_number": 4.13, "oxygen_bond_angstrom": 1.837, "share_of_its_oxygens_on_Si": 0.62, "share_of_its_oxygens_on_Hf": 0.12}}, "Si_O_Si_bridges": 40, "oxygens_on_one_Si": 15, "O_O_bonds": 0}, "structure_from_the_learned_potentials": {"cell_angstrom": [10.5, 10.5, 29.0], "elements": "Si O Si O O Si Si O Si O O O O Si O Si O O O O Si O Si O O Si Si Si O O O O Si O O Si O O O Si O O O Si O Si O O O O O O O Si Si O O O O O O O Si Si Si O Si O O Si O O Hf Hf Hf Hf Hf O O O Hf Hf O Hf Hf O O O O O O Hf O O O O O O Hf Hf O Hf O O O O O O Hf O O O Hf O Hf O Hf Hf O O O O O Hf O Hf O O O O O Hf Hf O Hf Hf O O O O O O O O Sr O Sr O O Sr O O Ti Sr O O Sr Ti O Sr O O", "tags": "111100101001000000000101111000010101001010100010101100110001111111110011222122222111221121121212111112121112121222121121221212121221122121112122111111111111111111", "positions_angstrom": [[6.875, 4.717, 9.125], [4.295, 4.959, 11.899], [3.89, 4.794, 10.366], [0.533, 10.013, 10.554], [0.617, 8.298, 5.746], [5.634, 7.336, 8.426], [7.816, 9.016, 15.371], [6.863, 6.361, 8.876], [0.215, 9.833, 12.112], [8.092, 10.269, 7.822], [0.619, 5.64, 5.881], [4.845, 7.879, 9.758], [3.835, 1.949, 5.255], [0.667, 4.243, 6.711], [4.625, 6.351, 7.6], [8.202, 0.136, 6.227], [4.425, 3.103, 7.497], [7.179, 9.641, 5.415], [0.771, 4.534, 8.31], [8.822, 2.155, 8.456], [4.677, 1.736, 8.335], [5.277, 4.395, 9.561], [8.435, 2.931, 7.089], [2.783, 9.46, 9.41], [8.46, 6.266, 12.55], [1.127, 6.997, 11.718], [2.603, 2.115, 10.248], [1.352, 7.004, 6.341], [7.817, 1.752, 6.104], [5.42, 7.312, 5.254], [9.778, 3.491, 6.389], [1.285, 10.039, 13.289], [3.579, 0.453, 5.898], [6.138, 2.572, 15.194], [2.006, 3.444, 6.279], [3.656, 8.685, 10.536], [9.753, 10.49, 5.747], [1.272, 7.04, 7.975], [2.493, 7.847, 11.426], [5.799, 8.831, 5.82], [4.364, 9.733, 11.523], [2.869, 7.014, 5.793], [2.148, 1.686, 11.718], [7.788, 0.97, 8.87], [6.238, 1.427, 8.659], [0.658, 9.84, 6.243], [7.716, 4.165, 10.374], [2.009, 0.063, 5.688], [0.532, 6.248, 10.376], [0.725, 9.852, 7.852], [8.172, 0.416, 10.298], [4.301, 0.902, 13.822], [3.978, 0.544, 7.476], [3.627, 3.347, 6.101], [8.691, 7.771, 12.774], [1.628, 1.402, 9.169], [5.976, 8.555, 7.413], [4.214, 4.76, 5.502], [7.401, 4.099, 7.612], [10.349, 8.164, 12.137], [7.72, 8.821, 11.95], [4.112, 1.698, 9.852], [7.731, 3.024, 15.301], [1.431, 5.853, 9.058], [7.928, 10.45, 11.807], [6.64, 9.852, 14.645], [1.416, 10.286, 9.218], [7.101, 7.828, 16.235], [4.566, 9.791, 5.337], [4.319, 6.324, 5.997], [1.206, 5.968, 12.894], [2.976, 5.917, 9.564], [6.794, 4.378, 22.214], [9.381, 2.625, 23.313], [4.131, 9.627, 23.306], [0.009, 5.94, 19.541], [9.383, 9.625, 23.31], [8.234, 0.878, 23.738], [5.385, 6.126, 21.73], [2.663, 6.127, 21.925], [1.547, 4.378, 22.217], [5.079, 5.931, 19.692], [2.928, 7.408, 16.249], [0.298, 2.625, 19.537], [9.38, 6.124, 23.312], [5.425, 4.381, 23.689], [6.916, 2.609, 18.172], [1.285, 4.384, 20.084], [0.174, 7.88, 23.679], [3.471, 6.762, 19.024], [4.128, 4.201, 19.573], [1.547, 7.878, 22.209], [3.672, 9.371, 18.481], [8.233, 4.378, 23.741], [6.354, 9.823, 17.942], [0.174, 4.373, 23.687], [8.253, 3.247, 13.784], [1.341, 0.838, 20.095], [2.208, 7.866, 17.961], [2.777, 0.814, 18.218], [4.077, 1.008, 19.821], [6.796, 7.873, 22.211], [8.704, 6.412, 18.743], [2.66, 2.63, 21.929], [6.645, 0.845, 20.058], [1.391, 2.338, 17.896], [6.238, 6.053, 18.064], [0.136, 2.62, 21.731], [5.347, 2.621, 19.518], [7.915, 6.124, 21.919], [6.224, 7.923, 19.967], [5.381, 2.636, 21.73], [6.797, 0.878, 22.211], [2.66, 9.628, 21.918], [10.499, 9.75, 19.588], [5.423, 0.879, 23.678], [7.872, 0.787, 17.87], [5.261, 9.836, 19.665], [8.234, 7.871, 23.738], [8.537, 1.874, 16.198], [7.91, 2.63, 21.924], [2.984, 7.882, 23.736], [9.476, 4.058, 19.035], [4.131, 2.629, 23.315], [0.92, 7.898, 19.975], [1.545, 0.878, 22.211], [9.493, 1.111, 18.975], [2.984, 0.876, 23.737], [8.682, 9.873, 16.449], [0.133, 9.629, 21.725], [5.425, 7.878, 23.682], [7.426, 7.867, 18.218], [4.214, 2.274, 15.617], [2.983, 4.381, 23.746], [4.132, 6.128, 23.315], [7.698, 4.562, 18.171], [5.383, 9.624, 21.722], [1.124, 9.759, 17.9], [9.399, 0.18, 12.524], [6.645, 4.368, 20.086], [0.14, 6.123, 21.732], [8.721, 9.15, 19.062], [0.174, 0.873, 23.685], [7.907, 9.625, 21.929], [6.251, 3.236, 12.248], [0.944, 6.249, 17.885], [3.399, 6.124, 14.006], [4.242, 2.336, 17.674], [6.661, 0.723, 12.346], [9.638, 4.369, 12.073], [8.844, 8.366, 14.274], [3.608, 4.077, 15.421], [2.503, 0.967, 13.335], [4.715, 9.011, 16.128], [7.87, 4.369, 16.233], [3.148, 0.513, 16.282], [2.701, 4.545, 17.618], [5.311, 9.899, 13.156], [2.64, 3.7, 10.223], [0.266, 0.733, 15.87], [4.588, 8.444, 13.786], [1.91, 2.054, 14.492]]}, "structure_after_r2SCAN": {"cell_angstrom": [10.5, 10.5, 29.0], "elements": "Si O Si O O Si Si O Si O O O O Si O Si O O O O Si O Si O O Si Si Si O O O O Si O O Si O O O Si O O O Si O Si O O O O O O O Si Si O O O O O O O Si Si Si O Si O O Si O O Hf Hf Hf Hf Hf O O O Hf Hf O Hf Hf O O O O O O Hf O O O O O O Hf Hf O Hf O O O O O O Hf O O O Hf O Hf O Hf Hf O O O O O Hf O Hf O O O O O Hf Hf O Hf Hf O O O O O O O O Sr O Sr O O Sr O O Ti Sr O O Sr Ti O Sr O O", "tags": "111100101001000000000101111000010101001010100010101100110001111111110011222122222111221121121212111112121112121222121121221212121221122121112122111111111111111111", "positions_angstrom": [[6.865, 4.716, 9.118], [4.282, 4.942, 11.893], [3.876, 4.782, 10.36], [0.507, 10.0, 10.547], [0.617, 8.298, 5.746], [5.634, 7.336, 8.426], [7.771, 8.935, 15.332], [6.863, 6.361, 8.876], [0.177, 9.798, 12.096], [8.092, 10.269, 7.822], [0.619, 5.64, 5.881], [4.828, 7.865, 9.754], [3.835, 1.949, 5.255], [0.667, 4.243, 6.711], [4.625, 6.351, 7.6], [8.202, 0.136, 6.227], [4.425, 3.103, 7.497], [7.179, 9.641, 5.415], [0.771, 4.534, 8.31], [8.822, 2.155, 8.456], [4.677, 1.736, 8.335], [5.264, 4.4, 9.553], [8.435, 2.931, 7.089], [2.762, 9.445, 9.4], [8.392, 6.243, 12.488], [1.095, 6.977, 11.699], [2.606, 2.095, 10.25], [1.352, 7.004, 6.341], [7.817, 1.752, 6.104], [5.42, 7.312, 5.254], [9.778, 3.491, 6.389], [1.236, 9.978, 13.286], [3.579, 0.453, 5.898], [6.026, 2.567, 15.094], [2.006, 3.444, 6.279], [3.628, 8.665, 10.521], [9.753, 10.49, 5.747], [1.272, 7.04, 7.975], [2.458, 7.829, 11.406], [5.799, 8.831, 5.82], [4.319, 9.724, 11.506], [2.869, 7.014, 5.793], [2.168, 1.603, 11.702], [7.788, 0.97, 8.87], [6.238, 1.427, 8.659], [0.658, 9.84, 6.243], [7.7, 4.142, 10.358], [2.009, 0.063, 5.688], [0.503, 6.241, 10.356], [0.725, 9.852, 7.852], [8.179, 0.43, 10.301], [4.273, 0.804, 13.831], [3.978, 0.544, 7.476], [3.627, 3.347, 6.101], [8.66, 7.737, 12.727], [1.623, 1.397, 9.171], [5.976, 8.555, 7.413], [4.214, 4.76, 5.502], [7.401, 4.099, 7.612], [10.308, 8.133, 12.105], [7.704, 8.805, 11.908], [4.117, 1.695, 9.852], [7.63, 2.955, 15.231], [1.416, 5.852, 9.052], [7.904, 10.437, 11.796], [6.617, 9.792, 14.601], [1.403, 10.283, 9.221], [7.038, 7.744, 16.167], [4.566, 9.791, 5.337], [4.319, 6.324, 5.997], [1.159, 5.942, 12.87], [2.959, 5.894, 9.558], [6.631, 4.297, 22.133], [9.218, 2.544, 23.231], [3.968, 9.546, 23.224], [-0.116, 5.863, 19.459], [9.221, 9.544, 23.229], [8.072, 0.798, 23.657], [5.222, 6.045, 21.648], [2.5, 6.046, 21.844], [1.384, 4.297, 22.135], [4.947, 5.857, 19.603], [2.825, 7.362, 16.168], [0.163, 2.549, 19.455], [9.218, 6.043, 23.23], [5.262, 4.3, 23.608], [6.793, 2.529, 18.102], [1.151, 4.304, 20.001], [0.012, 7.799, 23.597], [3.345, 6.683, 18.924], [4.005, 4.125, 19.483], [1.385, 7.797, 22.127], [3.537, 9.292, 18.412], [8.07, 4.297, 23.659], [6.219, 9.745, 17.859], [0.011, 4.292, 23.605], [8.197, 3.186, 13.732], [1.21, 0.756, 20.014], [2.077, 7.791, 17.867], [2.646, 0.73, 18.141], [3.947, 0.928, 19.744], [6.634, 7.792, 22.129], [8.582, 6.336, 18.666], [2.498, 2.549, 21.847], [6.508, 0.761, 19.98], [1.255, 2.258, 17.813], [6.111, 5.979, 17.978], [-0.027, 2.539, 21.649], [5.213, 2.542, 19.433], [7.752, 6.043, 21.837], [6.085, 7.843, 19.892], [5.219, 2.555, 21.648], [6.635, 0.797, 22.129], [2.497, 9.548, 21.836], [10.369, 9.672, 19.502], [5.261, 0.798, 23.596], [7.743, 0.7, 17.812], [5.126, 9.756, 19.584], [8.072, 7.79, 23.657], [8.382, 1.763, 16.115], [7.747, 2.549, 21.842], [2.821, 7.801, 23.654], [9.359, 3.985, 18.939], [3.968, 2.548, 23.234], [0.793, 7.819, 19.899], [1.382, 0.797, 22.13], [9.371, 1.034, 18.9], [2.821, 0.795, 23.655], [8.62, 9.775, 16.433], [-0.03, 9.548, 21.644], [5.262, 7.797, 23.6], [7.309, 7.784, 18.156], [4.107, 2.23, 15.556], [2.821, 4.3, 23.664], [3.97, 6.047, 23.233], [7.573, 4.487, 18.101], [5.22, 9.543, 21.641], [0.989, 9.679, 17.815], [9.37, 0.151, 12.53], [6.507, 4.29, 20.007], [-0.023, 6.042, 21.65], [8.57, 9.088, 19.032], [0.012, 0.792, 23.603], [7.744, 9.544, 21.847], [6.211, 3.212, 12.204], [0.811, 6.178, 17.802], [3.36, 6.06, 13.97], [4.116, 2.252, 17.602], [6.626, 0.694, 12.324], [9.595, 4.352, 12.064], [8.812, 8.309, 14.236], [3.512, 4.031, 15.39], [2.49, 0.876, 13.321], [4.614, 8.954, 16.055], [7.806, 4.286, 16.177], [3.022, 0.431, 16.208], [2.553, 4.468, 17.554], [5.292, 9.839, 13.12], [2.633, 3.679, 10.252], [0.151, 0.688, 15.781], [4.574, 8.371, 13.726], [1.898, 2.011, 14.44]]}, "run_times": ["melt and quench of 2 cells with the learned potential PET-MAD, 64 runs (162 atoms): 2,042 to 5,028 s each on 4 vCPUs (AMD EPYC, Intel Xeon).", "r²SCAN relaxation, 128 runs (162 atoms): 118 to 1,230 s each on 16 vCPUs (AMD EPYC, Intel Xeon).", "HSE06 single point, 4 runs (162 atoms): 370 to 527 s each on 16 vCPUs (AMD EPYC)."]}